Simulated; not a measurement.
{"formula": "Ca2YNpN4", "space_group": "P2/m", "property": "magnetic ground state among collinear orders", "method": {"name": "r²SCAN", "program": "dft", "known_error": "On compounds of Ce, Yb and the actinides in our tests, it told rightly whether a magnet has a net moment or is an antiferromagnet in 29 of 41, and gave moments to 30 of 43 that have no magnetic order."}, "notes": ["The moments are spins alone, and a site's is that within a sphere whose radius is about 0.4 of its atom's shortest bond.", "A label such as N1 counts that element's sites, in the structure's order.", "The values with spin–orbit coupling rest on a further run, with no atom moved and the spins started along c. All the others leave it out. A small change in an actinide's spin doesn't show that the coupling matters little.", "A partly filled 5f shell has several states in r²SCAN, and a calculation can end in one that is up to 0.1 eV per atom above the lowest, with another gap and another ranking of the magnetic orders.", "The moments on neptunium are the spins alone, without the orbital moment, which opposes the spin and is usually as large or larger. The real moments on neptunium, and their order, may be quite different, or they may vanish.", "r²SCAN puts the filled 5f levels of neptunium too high and the empty ones too low, so the real gap may be much wider than r²SCAN's."], "caution": "Some of these results are doubtful; see the notes after them.", "structure": {"cell": {"a": 5.943, "b": 3.513, "c": 5.984, "beta": 108.34}, "sites": [["Ca", "1a", 0, 0, 0], ["Ca", "1e", 0.5, 0.5, 0], ["Y", "1f", 0, 0.5, 0.5], ["Np", "1g", 0.5, 0, 0.5], ["N", "2m", 0.2661, 0, 0.7116], ["N", "2n", 0.2633, 0.5, 0.2736]], "relaxed_in": "r²SCAN", "starting_structure": "a calculated one from the Alexandria database"}, "values": {"magnetic_order": "ferromagnetic", "kind_of_order_is_decided_in_this_method": false, "net_moment_μB_per_formula_unit": 2.0, "magnetisation_T": 0.2, "site_moments_μB": {"Np": 1.89, "N1": -0.1, "N2": -0.07}, "with_spin_orbit": {"sizes_of_spin_moments_μB": {"Np": 1.76}, "net_spin_moment_μB_per_formula_unit": 1.9}, "without_it_on_the_same_k_points": {"sizes_of_spin_moments_μB": {"Np": 1.89}, "net_spin_moment_μB_per_formula_unit": 2.0}, "list_of_orders": [{"order": "parallel spins", "energy_meV_per_magnetic_atom": 0}, {"order": "spins opposed in none of the Np–Np pairs at 3.51 Å, all at 5.94 Å and none at 5.98 Å", "energy_meV_per_magnetic_atom": 0.4}, {"order": "spins opposed in none of the Np–Np pairs at 3.51 Å, none at 5.94 Å and all at 5.98 Å", "energy_meV_per_magnetic_atom": 0.9}, {"order": "spins opposed in none of the Np–Np pairs at 3.51 Å, all at 5.94 Å and all at 5.98 Å", "energy_meV_per_magnetic_atom": 2.1}, {"order": "spins opposed in all of the Np–Np pairs at 3.51 Å, none at 5.94 Å and all at 5.98 Å", "energy_meV_per_magnetic_atom": 15.9}]}, "ground_state": {"method": "r²SCAN", "program": "dft", "energy_above_hull_meV_per_atom": 8}, "notes_on_the_results": {"notes": ["By their coarse meshes of k-points, the list's energies can be several meV off.", "The magnetic order is undecided, since the lowest states are too close to rank with confidence. One of them has opposed spins and no net moment, and the values are for another.", "This is the lowest state found from 11 collinear starts. The list's distances and energies, per Np, are from rougher runs with fewer k-points, on the structure relaxed from parallel spins. With the full k-points, and relaxed only where that promised a gain, the best other state lies 0.4 meV per Np higher. The gap depends on the order: in r²SCAN and on the same k-points, another state, with opposed spins and no net moment, has a gap that is 0.13 eV wider. The list leaves out further states, from +15.9 up."]}}